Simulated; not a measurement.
{"formula": "GdCuO3", "space_group": "R-3c", "property": "band gap and magnetic moments under pressure", "method": {"name": "r²SCAN, from cells of slightly less and more volume with the shape and atoms relaxed, at 0 K", "program": "dft", "known_error": "In our tests of r²SCAN on nine mostly stiff crystals without moments, the gap's dE/d ln V was on average 1.0 eV from the measured one and its dE/dP 7 meV per GPa, though a soft crystal's error per GPa can be many times that, and those tests say nothing of a magnet's slopes."}, "notes": ["The remaining notes are on the crystal's structure and ground state.", "r²SCAN can choose the wrong magnetic order, or give one to a crystal that really has none."], "caution": "Some of these results are doubtful; see the notes after them.", "structure": {"cell": {"a": 5.44, "c": 12.682}, "sites": [["Gd", "6a", 0, 0, 0.25], ["Cu", "6b", 0, 0, 0], ["O", "18e", 0.4195, 0, 0.25]], "relaxed_in": "r²SCAN", "starting_structure": "a calculated one from the Alexandria database"}, "values": {"gap_slope_with_pressure_meV_per_GPa": 0.8, "gap_slope_with_log_volume_eV": -0.15, "least_direct_gap_slope_with_log_volume_eV": -0.48, "log_moment_slope_with_log_volume": 0.07, "hydrostatic_bulk_modulus_GPa": 188}, "ground_state": {"method": "r²SCAN", "program": "dft", "energy_above_hull_meV_per_atom": 44, "band_gap_eV": 0.68, "magnetic_order": "antiferromagnetic"}, "notes_on_the_results": {"notes": ["With 2% less and more volume (steps of 0.02 in ln V), and the shape and atoms relaxed, in the same magnetic order, the pressure changes by +3.94 and −3.58 GPa, which is a bulk modulus of 188 GPa. Each 1% of volume changes a by 0.29% and c by 0.41%.", "The r²SCAN gap changes by +2 meV when squeezed and by −3 meV when stretched, so dE/d ln V is −0.15 eV and dE/dP is 0.8 meV per GPa.", "The least direct gap changes by +9 meV when squeezed and by −10 meV when stretched, so its dE/d ln V is −0.48 eV and its dE/dP is 2.6 meV per GPa.", "The integral of the spin density's size, which is 1.62 μB per atom, changes by −0.14% when squeezed and by +0.14% when stretched, so d ln m/d ln V is 0.07.", "A slope of under 1 eV in the volume is within the method's error, so even its sign is unsure.", "The remaining notes are on the crystal's structure and ground state.", "Another structure of this formula, one built by analogy in space group Pnma, lies 16 meV per atom below the crystal.", "Without a U, the gap in r²SCAN of a compound with moments on an open d shell can be several times too narrow."]}, "run_times": {"this_property": ["r²SCAN relaxation in a fixed cell, 5 runs (10 atoms, 7×7×7 k-mesh, spin-polarised): from 15 s (1 step) to 25 s (5 steps) on 16 vCPUs (AMD EPYC), summing to 96 s.", "r²SCAN single point with band energies, 3 runs (10 atoms, 7×7×7 k-mesh, bands at 74 k-points, spin-polarised): 13 to 18 s each on 16 vCPUs (AMD EPYC), summing to 45 s.", "Together these used 38 vCPU-minutes."]}}